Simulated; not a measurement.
{"formula": "YCo4Al8", "space_group": "I4/mmm", "property": "relaxed structure and formation energy", "method": {"name": "r²SCAN", "program": "dft", "known_error": "On magnetic metals in our tests, it missed measured formation enthalpies by 0.08 eV per atom and volumes by 2% on average. Its competing phases and elements may have used any of our builds. Put on one zero, their energies agreed within 0.13 meV per atom in nine of ten, but about one magnetic run in fifty ended in another state."}, "notes": ["A learned potential took the relaxation's first steps, and DFT finished it. No distortion of lower symmetry was looked for, except any that an order of spins or orbitals brings, so the crystal may be unstable against one.", "The hull is built from a list of measured and predicted phases of these elements, in the same method. Most of those were relaxed by a learned potential and then loosely by DFT, which in a few left the potential's cell as it was.", "In our tests the cohesive energies of 22 transition metals missed by 0.4 eV per atom on average, and a compound carries its elements' errors in proportion.", "The states at the Fermi level are averaged over about 0.1 eV.", "A label such as Al1 counts that element's sites, in the structure's order.", "The formation energy is relative to hcp Y (ferromagnetic in r²SCAN, unlike the real metal; the moments lower that metal by about 40 meV per Y atom), ferromagnetic fcc Co (lower in r²SCAN than its usual form) and fcc Al.", "Our list of phases has no other structure of this formula, so none was compared.", "r²SCAN puts the magnetic metals Cr, Fe and Co too low in energy beside many of their compounds, so one that has been made can seem unstable, most of all where that element is among its competing phases. In our tests, the formation energies of CoSb, Co₂P, Zr₂Co, HfCo₂, FeGe, FeSi and Cr₃Si lay about 0.1 to 0.2 eV per atom above measured ones, but those of Pt's alloys with Cr or Fe (CrPt₃, FePt, FePt₃ and Fe₃Pt) lay about as far below.", "r²SCAN can give a metal moments that are too large, or that the real one lacks, and can choose the wrong order."], "caution": "Some of these results are doubtful; see the notes after them.", "values": {"formation_energy_eV_per_atom": -0.466, "energy_above_hull_meV_per_atom": 47, "cohesive_energy_eV_per_atom": 4.45, "band_gap_eV": 0.0, "states_at_fermi_level_per_eV_per_atom": 0.37, "unenhanced_sommerfeld_coefficient_mJ_per_K2_per_mol_of_atoms": 0.86, "density_g_per_cm3": 4.9, "volume_Å3_per_atom": 14.1, "magnetic_order": "ferromagnetic", "kind_of_order_is_decided_in_this_method": false, "net_moment_μB_per_formula_unit": 2.98, "dimensions_of_bonding": 3, "is_polar": false, "nearest_neighbours_Å": {"Co–Al": 2.49, "Co–Co": 2.49, "Y–Al": 2.94}, "neighbours": {"Y": "12 Al (4 at 2.94 and 8 at 3.13 Å) and 8 Co at 3.28 Å", "Co": "2 Co at 2.49 Å, 8 Al (4 at 2.49 and 4 at 2.61 Å) and 2 Y at 3.28 Å [icosahedron]", "Al1": "4 Co at 2.61 Å, 9 Al (5 at 2.69 to 2.75 and 4 at 3.13 Å) and 1 Y at 2.94 Å", "Al2": "4 Co at 2.49 Å, 6 Al (2 at 2.68, 2 at 2.70 and 2 at 2.75 Å) and 2 Y at 3.13 Å [distorted icosahedron]"}, "lowest_mixture_of_other_formulas": [{"formula": "Y2Co3Al9", "space_group": "Cmcm", "share_of_atoms": 0.538, "formation_energy_eV_per_atom": -0.534, "structure_is_from": "the Materials Project"}, {"formula": "CoAl", "space_group": "Pm-3m", "share_of_atoms": 0.282, "formation_energy_eV_per_atom": -0.537, "structure_is_from": "the Materials Project"}, {"formula": "Co2Al5", "space_group": "P6_3/mmc", "share_of_atoms": 0.179, "formation_energy_eV_per_atom": -0.408, "structure_is_from": "the Materials Project"}], "energy_above_that_mixture_meV_per_atom": 47}, "structure": {"cell": {"a": 8.576, "c": 4.983}, "sites": [["Y", "2a", 0, 0, 0], ["Co", "8f", 0.25, 0.25, 0.25], ["Al", "8i", 0.3433, 0, 0], ["Al", "8j", 0.2793, 0.5, 0]], "relaxed_in": "r²SCAN", "before_relaxation": {"source": "a calculated one from the Alexandria database", "space_group": "I4/mmm", "cell": {"a": 8.532, "c": 5.109}, "sites": [["Y", "2a", 0, 0, 0], ["Co", "8f", 0.25, 0.25, 0.25], ["Al", "8i", 0.3398, 0, 0], ["Al", "8j", 0.2769, 0.5, 0]]}}, "notes_on_the_results": {"notes": ["The relaxed crystal is itself among the listed phases, one built by analogy with a form of YFe₄Al₈.", "The magnetic order is undecided, since the lowest states are too close to rank with confidence."]}, "run_times": {"relaxation_and_ground_state": ["The learned potential PET-OMat, first guess at the structure, which DFT may not use (13 atoms): 9 s on 4 vCPUs (AMD EPYC).", "r²SCAN single point, 6 runs (13 atoms): from 5 s (160 k-points, light settings) to 21 s (648 k-points) on 4 vCPUs, summing to 72 s.", "r²SCAN single point, 14 runs (spin-polarised): from 9 s (13 atoms, 160 k-points, light settings) to 81 s (26 atoms, 324 k-points) on 16 vCPUs (AMD EPYC), summing to 8.3 min.", "r²SCAN relaxation, 7 runs: from 8 s (13 atoms, 256 k-points, 5 steps) to 1.8 min (26 atoms, 324 k-points, spin-polarised, 5 steps) on 16 vCPUs (AMD EPYC), summing to 4.8 min.", "r²SCAN single point (26 atoms, 80 k-points, spin-polarised, light settings): 17 s on 16 vCPUs (AMD EPYC).", "r²SCAN single point with band energies (13 atoms, 648 k-points, bands at 140 k-points, spin-polarised): 26 s on 16 vCPUs (AMD EPYC).", "Together these used 3.8 vCPU-hours."]}}